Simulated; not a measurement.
{"formula": "BaCuSb", "space_group": "P6_3/mmc", "property": "Seebeck coefficient against doping and temperature", "of": {"carriers": "electrons"}, "method": {"name": "Boltzmann equation at a constant relaxation time, on HSE06's bands with spin–orbit coupling, as our own script fitted them to its levels and r²SCAN's", "program": "The DFT code and BoltzTraP2 26.3.1", "known_error": "In our tests on five undoped semimetals at 300 K, it had the wrong sign in two, and missed the measured coefficients by 8 to 79 μV/K, while it gave another, Fe₂VAl, a false gap of about 1 eV. In later tests with the DFT code on ScAs and WSi₂, whose bands overlap by over 1 eV, it had the right signs, and missed their small coefficients by up to 7 μV/K. Our only test on a doped crystal whose bands overlap by over 0.1 eV in r²SCAN was Cu₃SbSe₄, which is really a semiconductor, and there it missed measured coefficients by up to 370 μV/K. Our checks add no k-points between the lines that a note describes, so a value can occasionally be off by several times what they show, above all where many bands cross near an edge, as in a supercell."}, "notes": ["Each mass is that of one parabolic band with as many electrons and the same conductivity or Seebeck coefficient. Those are of the electrons alone, and count the undoped crystal's own among them.", "The values without an axis are for grains of all orientations side by side.", "While one sign of carrier conducts, the coefficient depends on how the relaxation time changes with energy, and not on its length. The second set of values has scattering in proportion to the density of states, which in doped crystals missed measurements by more, nearly always falling short, and sometimes had the wrong sign. Among undoped semimetals it had the measured sign in CoSi, NbP, NbAs, TaAs and ScAs, but on r²SCAN's bands not in Fe₂VAl.", "Doping only moves the Fermi level in the static crystal's bands, which is crude at 10²¹ per cm³. Phonon drag and polarons are left out, and whether the crystal can be so doped or so heated isn't calculated."], "caution": "Some of these results are doubtful; see the notes after them.", "values": {"net_doping_per_cm3": [1e+18, 1e+19, 1e+20, 1e+21], "seebeck_coefficient_microvolt_per_K": {"300 K": [6, -60, -118, -53], "600 K": [10, -20, -157, -97], "900 K": [12, -5, -134, -132]}, "seebeck_coefficient_with_scattering_by_density_of_states_microvolt_per_K": {"300 K": [77, 94, 4, -6], "600 K": [68, 75, 85, -13], "900 K": [60, 64, 85, 4]}, "seebeck_coefficient_by_axis_microvolt_per_K": {"a": {"300 K": [18, -45, -118, -58], "600 K": [20, -9, -154, -104], "900 K": [19, 3, -130, -139]}, "c": {"300 K": [-82, -146, -119, -32], "600 K": [-60, -97, -168, -55], "900 K": [-35, -55, -155, -88]}}, "conductivity_over_relaxation_time_1e18_per_ohm_m_s": {"300 K": [1.6, 1.7, 5.6, 42], "600 K": [3.6, 3.5, 5.9, 40], "900 K": [6.2, 6.1, 7.2, 38]}, "conductivity_over_relaxation_time_by_axis_1e18_per_ohm_m_s": {"a": {"300 K": [2.1, 2.1, 6.7, 52], "600 K": [4.7, 4.6, 7.2, 51], "900 K": [8.1, 8.0, 9.2, 49]}, "c": {"300 K": [0.59, 0.74, 3.5, 21], "600 K": [1.3, 1.4, 3.3, 18], "900 K": [2.3, 2.3, 3.3, 16]}}, "undoped_seebeck_coefficient_microvolt_per_K": {"300 K": 14, "600 K": 14, "900 K": 14}, "undoped_seebeck_coefficient_with_scattering_by_density_of_states_microvolt_per_K": {"300 K": 74, "600 K": 67, "900 K": 60}, "undoped_seebeck_coefficient_by_axis_microvolt_per_K": {"a": {"300 K": 25, "600 K": 23, "900 K": 21}, "c": {"300 K": -71, "600 K": -56, "900 K": -33}}, "undoped_conductivity_over_relaxation_time_1e18_per_ohm_m_s": {"300 K": 1.6, "600 K": 3.6, "900 K": 6.2}, "undoped_conductivity_over_relaxation_time_by_axis_1e18_per_ohm_m_s": {"a": {"300 K": 2.2, "600 K": 4.8, "900 K": 8.1}, "c": {"300 K": 0.58, "600 K": 1.3, "900 K": 2.3}}, "undoped_carriers_of_each_sign_per_cm3": {"300 K": 6.6e+18, "600 K": 1.7e+19, "900 K": 3.6e+19}, "fermi_level_above_the_conduction_band_bottom_eV": {"300 K": [-0.03, -0.01, 0.07, 0.27], "600 K": [-0.07, -0.06, 0.03, 0.25], "900 K": [-0.12, -0.11, -0.02, 0.22]}, "conductivity_mass_in_electron_masses": {"300 K": [0.48, 0.48, 0.51, 0.67], "600 K": [0.54, 0.55, 0.57, 0.7], "900 K": [0.62, 0.62, 0.63, 0.75]}, "seebeck_mass_in_electron_masses": {"300 K": [1.0, 1.0, 1.0, 1.8], "600 K": [1.1, 1.1, 1.2, 1.7], "900 K": [1.3, 1.3, 1.4, 1.7]}, "highest_power_factor_over_relaxation_time_1e10_W_per_m_K2_s": {"300 K": 12, "600 K": 38, "900 K": 66}, "doping_at_that_power_factor_per_cm3": {"300 K": 1e+21, "600 K": 1e+21, "900 K": 1e+21}, "seebeck_coefficient_at_that_power_factor_microvolt_per_K": {"300 K": -53, "600 K": -97, "900 K": -132}, "with_a_coefficient_of_at_least_100_microvolt_per_K": {"highest_power_factor_over_relaxation_time_1e10_W_per_m_K2_s": {"300 K": 8.0, "600 K": 37}, "doping_at_that_power_factor_per_cm3": {"300 K": 1e+20, "600 K": 9e+20}, "seebeck_coefficient_at_that_power_factor_microvolt_per_K": {"300 K": -101, "600 K": -101}}, "overlap_of_these_bands_eV": 0.03}, "structure": {"cell": {"a": 4.572, "c": 9.517}, "sites": [["Ba", "2a", 0, 0, 0], ["Cu", "2c", "1/3", "2/3", 0.25], ["Sb", "2d", "1/3", "2/3", 0.75]], "relaxed_in": "r²SCAN+rVV10", "starting_structure": "a calculated one from the Materials Project"}, "ground_state": {"method": "r²SCAN+rVV10", "program": "dft", "energy_above_hull_meV_per_atom": 0, "magnetic_order": "none"}, "notes_on_the_results": {"notes": ["The bands are r²SCAN's, corrected by a fit to HSE06's own levels at 40 k-points. Near the edges the fit misses a point that is left out of it by about 7 meV, on average.", "The bands have an overlap of 0.03 eV, against an overlap of 0.29 eV in r²SCAN with spin–orbit coupling. A narrow gap or an overlap can change much with the method, and these results with it.", "Within 0.3 eV of their bottom, the conduction bands have minima at M (3 valleys) and at M (3 valleys, 0.23 eV higher). Valleys with a barrier of under 15 meV between them count as one. Where two bands cross, the interpolation can make the crossing look like a valley.", "The sums count the calculated bands' states within 1.2 eV of the band edges, with BoltzTraP2's limit on the Fermi function's argument (fd._FD_XMAX) set to 60. For the second set, our script finds the mean squared velocity at each energy in bins of 0.005 meV, on up to eight randomly shifted k-meshes.", "BoltzTraP2 interpolated the bands from 289 k-points that symmetry leaves distinct, and misses further points near the edges by about 1 meV. The crystal's lattice planes lie up to 9.5 Å apart, so each k-point near a band edge was put on a line of 16 across the zone, at right angles to those planes. As a check, the sums were repeated with lines of half as many, and with a Fourier series that is smoother from one line to the next, and on a coarser mesh of the interpolated bands, each time with other random shifts. That changes the given tables of Seebeck coefficients and conductivities by 1% or less, with a coefficient's size taken as at least 86 μV/K and at most 500.", "If the real crystal has a gap, even HSE06 may leave it too narrow or closed, since the structure was relaxed without one, which can move the bonds that set it.", "The undoped crystal's own electrons and holes change the coefficient by 10 μV/K or more up to 10¹⁹ per cm³ at 300 K, up to 10²⁰ at 600 K and up to 10²⁰ at 900 K, and the second set's often at heavier doping and lower temperature too. Those values, of which some even have their sign reversed, hang on the overlap, and on giving electrons and holes the same relaxation time.", "The undoped values hang on the overlap, and the coefficient above all on the assumption that electrons and holes have the same relaxation time.", "The highest power factor is sought among the dopings of 10¹⁷ to 10²¹ per cm³ that give the coefficient the carriers' own sign, and leave the Fermi level within 0.5 eV of the overlap. At 300, 600 and 900 K it is still rising at one of those limits. At 300 and 600 K its coefficient is under 100 μV/K in size, so the carriers' own conduction of heat would leave a poor thermoelectric.", "The remaining notes are on the crystal's structure and ground state.", "The ground state's bands, in r²SCAN+rVV10, touch or overlap only slightly, and that functional can close a real gap."]}, "run_times": {"this_property": ["r²SCAN single point, 3 runs (6 atoms): from 7 s (75 k-points) to 17 s (726 k-points) on 4 vCPUs (AMD EPYC), summing to 33 s.", "r²SCAN single point with band energies, 2 runs (6 atoms, 324 k-points): 11 s (bands at 8 k-points) and 20 s (bands at 114 k-points) on 4 vCPUs (AMD EPYC).", "r²SCAN single point with band energies (6 atoms, 324 k-points, bands at 330 k-points): 9 s on 16 vCPUs (AMD EPYC).", "r²SCAN+SOC single point with band energies, 7 runs (6 atoms, 405 k-points): from 11 s (bands at 30 k-points) to 49 s (bands at 79 k-points) on 16 vCPUs, summing to 3.0 min.", "Gaussian-process model of a hybrid's correction to the bands, 3 runs: 1 s each on 4 vCPUs, summing to 3 s.", "HSE06+SOC single point with band energies, 2 runs (6 atoms, 32 k-points, light settings): 7.4 min (bands at 14 k-points) and 9.2 min (bands at 18 k-points) on 16 vCPUs (AMD EPYC).", "BoltzTraP2, band interpolation and Boltzmann transport, 4 runs (6 atoms, 6 bands): from 17 s to 27 s (both of those: 289 irreducible k-points) on 4 vCPUs (AMD EPYC), summing to 95 s.", "BoltzTraP2, band interpolation and search for valleys (6 atoms, 6 bands, 136 irreducible k-points): 12 s on 4 vCPUs (AMD EPYC).", "Together these used 5.4 vCPU-hours."]}}